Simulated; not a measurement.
{"formula": "ZrV6Ga6", "space_group": "Immm", "property": "magnetic ground state among collinear orders", "method": {"name": "r²SCAN", "program": "dft", "known_error": "On metals of V to Ni other than oxides and halides in our tests, it told rightly whether a magnet has a net moment or is an antiferromagnet in 82 of 96, made strong magnets' net moments 14% too large on average, and gave moments to 13 of 22 that have no magnetic order. Its competing phases and elements may have used any of our builds. Put on one zero, their energies agreed within 0.13 meV per atom in nine of ten, but about one magnetic run in fifty ended in another state."}, "notes": ["The moments are spins alone, and a site's is that within a sphere whose radius is about 0.4 of its atom's shortest bond.", "A label such as V1 counts that element's sites, in the structure's order.", "Moments that are too large can reverse the polarisation's sign, as they do in iron.", "In our tests r²SCAN made most magnetic metals' net moments too large, a few by over half. A weak moment can be several times too large, and even a large one may not be real."], "caution": "Some of these results are doubtful; see the notes after them.", "structure": {"cell": {"a": 5.168, "b": 8.834, "c": 8.884}, "sites": [["Zr", "2a", 0, 0, 0], ["V", "4j", 0.5, 0, 0.2428], ["V", "8k", 0.25, 0.25, 0.25], ["Ga", "4g", 0, 0.3377, 0], ["Ga", "4h", 0, 0.3271, 0.5], ["Ga", "4i", 0, 0, 0.3148]], "relaxed_in": "r²SCAN", "starting_structure": "a calculated one from the Alexandria database"}, "values": {"magnetic_order": "ferrimagnetic", "kind_of_order_is_decided_in_this_method": false, "net_moment_μB_per_formula_unit": 0.8, "magnetisation_T": 0.046, "site_moments_μB": {"Zr": -0.06, "V1": -1.22, "V2": 0.83}, "spin_polarisation_at_fermi_level_percent": -13, "list_of_orders": [{"order": "the ground state's order (spins opposed in all of the V1–V2 pairs at 2.54 Å, none of the V1–V1 pairs at 4.30 Å, all of the V1–V2 pairs at 4.42 Å and none of the V1–V1 pairs at 4.60 Å)", "energy_meV_per_magnetic_atom": -30}, {"order": "spins opposed in all of the V1–V2 pairs at 2.54 Å, all of the V1–V1 pairs at 4.30 Å, all of the V1–V2 pairs at 4.42 Å and all of the V1–V1 pairs at 4.60 Å (0.7 to 1.0 μB on V)", "energy_meV_per_magnetic_atom": -28}, {"order": "spins opposed in all of the V1–V2 pairs at 2.54 Å, all of the V1–V1 pairs at 4.30 Å, none of the V1–V2 pairs at 4.42 Å and all of the V1–V1 pairs at 4.60 Å (0.7 μB on only 2/3 of the V)", "energy_meV_per_magnetic_atom": -9.7}, {"order": "no moments", "energy_meV_per_magnetic_atom": 0}]}, "ground_state": {"method": "r²SCAN", "program": "dft", "energy_above_hull_meV_per_atom": 96}, "notes_on_the_results": {"notes": ["By their coarse meshes of k-points, the list's energies can be several meV off.", "The polarisation is averaged over about 0.1 eV, and is negative since it favours the minority spin.", "The magnetic order is undecided, since the lowest states are too close to rank with confidence. One of them has opposed spins and no net moment, and the values are for another. Spins are opposed in all of the V1–V2 pairs at 2.56 Å and in none of the V2–V2 pairs at 2.58 Å. Only some starts reach its moments, and DFT often gives such a metal moments that the real one lacks, so this one's may not be real.", "This is the lowest state found from 13 collinear starts. The list's distances and energies, per V, are from rougher runs with fewer k-points, on the structure relaxed from parallel spins. With the two compared states relaxed and with the full k-points, this state lies 34 meV per V below the state without moments. The list leaves out further states, from −8.4 up.", "This order opposes as many of the nearest spins as it can, but they form triangles, whose three spins can't all be opposed. So a non-collinear order, which this search leaves out, may be lower."]}}